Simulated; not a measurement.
{"formula": "Al3AsTe3", "space_group": "Cm", "property": "piezoelectric response", "method": {"name": "r²SCAN+rVV10, from the Berry phases and stresses of strained cells, the Born charges and the vibrations at Γ, at 0 K, with the response to a field in r²SCAN", "program": "dft", "known_error": "In our tests of r²SCAN on three crystals like wurtzite, d₃₃ was 2 to 20% from the measured one, and a soft crystal's coefficients, or those whose electrons' and atoms' parts largely cancel, can be much further off."}, "notes": ["The coefficients are the independent ones of one domain, in Voigt's notation, with x along a and y in the plane of a and b. e is for a held strain, and d for a free crystal. Both change sign in the inverted crystal.", "The values leave out spin–orbit coupling.", "The remaining notes are on the crystal's structure and ground state.", "Without spin–orbit coupling, a narrow gap in r²SCAN+rVV10 of a compound of Sb, Te, Hg or Tl can be too wide as well as too narrow."], "structure": {"cell": {"a": 13.712, "b": 4.106, "c": 7.215, "beta": 99.01}, "sites": [["Al", "2a", 0, 0, 0], ["Al", "2a", 0.2459, 0, 0.7811], ["Al", "2a", 0.4973, 0, 0.5325], ["As", "2a", 0.4299, 0, 0.8302], ["Te", "2a", 0.1869, 0, 0.0964], ["Te", "2a", 0.6904, 0, 0.554], ["Te", "2a", 0.9228, 0, 0.3243]], "relaxed_in": "r²SCAN+rVV10", "starting_structure": "a guess, made by putting other elements into a known structure and scaling its cell"}, "values": {"largest_longitudinal_e_C_per_m2": 0.22, "largest_longitudinal_d_pC_per_N": 2.7, "largest_shear_d_pC_per_N": 4.7, "size_of_hydrostatic_d_pC_per_N": 2.5, "largest_longitudinal_g_mV_m_per_N": 31.3, "largest_thickness_coupling_k2_percent": 0.6, "largest_shear_thickness_coupling_k2_percent": 0.7, "largest_clamped_film_e31f_C_per_m2": 0.13, "largest_harvesting_figure_GPa": 0.19, "e_C_per_m2": {"e11": 0.17, "e12": 0.09, "e13": -0.02, "e15": 0.11, "e24": 0.04, "e26": 0.04, "e31": 0.08, "e32": 0.09, "e33": 0.05, "e35": -0.04}, "d_pC_per_N": {"d11": 1.9, "d12": 0.6, "d13": -0.5, "d15": 3.9, "d24": 0.8, "d26": 1.7, "d31": 0.7, "d32": 1.0, "d33": -0.2, "d35": -1.7}, "elastic_constants_GPa": {"C11": 93.9, "C12": 13.7, "C13": 23.6, "C22": 94.3, "C23": 26.5, "C33": 79.3, "C44": 30.8, "C55": 26.3, "C66": 17.4, "C15": -2.0, "C25": 5.7, "C35": -10.7, "C46": 6.4}}, "ground_state": {"method": "r²SCAN+rVV10", "program": "dft", "energy_above_hull_meV_per_atom": 23, "magnetic_order": "none"}, "notes_on_the_results": {"notes": ["The longitudinal e is largest in size along (x, y, z) = (0.94, 0.00, 0.33), at +0.22 C/m². Of that, −0.45 comes from the electrons with the atoms held, and +0.67 from the atoms' shifts.", "A plate's most nearly longitudinal thickness vibration has a coupling k² of up to 0.6%, with the plate's normal along (x, y, z) = (0.91, 0.00, 0.42). Along it, the static permittivity with the cell held is 9.7, and the stiffness against stretching is 83 GPa. A shear thickness vibration's k² is up to 0.7%, with the normal along (x, y, z) = (−0.97, 0.00, 0.24). Its motion is along (x, y, z) = (0.23, 0.00, 0.97), with an e of 0.14 C/m² in size and a stiffness at zero field of 31.0 GPa. The static permittivity along that normal is 9.8.", "In a film that its substrate holds in the plane, the transverse coefficient e₃₁,f, which is the charge on its faces for a stretch in the plane, is up to 0.13 C/m² in size, with the film's normal along (x, y, z) = (−0.68, 0.00, 0.73). With that normal, e₃₁,f is −0.13 C/m² for a stretch along (x, y, z) = (0.73, 0.00, 0.68), against −0.03 for one across that. Of the −0.13, +0.37 comes from the electrons with the atoms held, and −0.50 from the atoms' shifts. The harvesting figure e₃₁,f²/ε is up to 0.19 GPa, with the normal along (x, y, z) = (−0.68, 0.00, 0.73), where the film's relative permittivity is 9.8.", "In size, the largest longitudinal d is 2.7 pC/N, along (x, y, z) = (0.94, 0.00, 0.33). The largest voltage coefficient g of a plate with electrodes on its faces, which is d over the free crystal's permittivity, both along its normal, is 31.3 mV m/N, along (x, y, z) = (0.94, 0.00, 0.33). The largest shear coefficient of any cut is 4.7 pC/N in size, with the field along (x, y, z) = (−0.97, 0.00, 0.23), and the shear in a plane that contains the field. The hydrostatic coefficient, which is the polarisation that an equal pressure on all sides gives, is 2.5 pC/N in size.", "The remaining notes are on the crystal's structure and ground state.", "Another structure of this formula, one built by analogy in space group Pmn2_1, lies 7 meV per atom below the crystal."]}, "run_times": {"this_property": ["r²SCAN+rVV10 finite-difference Γ-point phonons with their ground state (7 atoms, 128 k-points): 1.9 min on 16 vCPUs (Intel Xeon).", "r²SCAN DFPT permittivity and Born charges with their ground state (7 atoms, 128 k-points, 784-point k-mesh for the density and further k-points of its own for the field's response): 88 s on 16 vCPUs (AMD EPYC).", "r²SCAN+rVV10 single point with Berry-phase polarisation, 9 runs (7 atoms, 847 k-points): 34 to 79 s each on 16 vCPUs (Intel Xeon), summing to 7.3 min.", "Together these used 2.8 vCPU-hours."]}}